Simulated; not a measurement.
{"formula": "TaRuSb", "space_group": "F-43m", "property": "Pockels effect", "method": {"name": "r²SCAN perturbation theory for χ⁽²⁾, the Raman tensors, the Born charges and the vibrations at Γ, in a clamped cell at 0 K and at low optical frequency", "program": "The DFT code, with our own scripts for combining those by Veithen, Gonze and Ghosez's formula", "known_error": "In our tests on three crystals whose gaps in r²SCAN are under 1.5 eV, CdSe's r was 0.9 times the measured one, GaAs's 1.4 times, and CuCl's had the wrong sign."}, "notes": ["r is in Voigt's notation, with x, y and z along a, b and c. Symmetry gives the entries that aren't listed, and all change sign in the inverted crystal.", "Each largest value is over all polarisations of the light and directions of the field. The field's sense, which isn't given, is the one that makes r positive, and its parts' signs follow that.", "A field E changes the refractive index n by −n³rE/2.", "A direction in square brackets is a lattice vector's.", "The values leave out spin–orbit coupling."], "caution": "The crystal's structure or ground state is in some doubt; see the notes after the results.", "structure": {"cell": {"a": 6.153}, "sites": [["Ta", "4a", 0, 0, 0], ["Ru", "4c", 0.25, 0.25, 0.25], ["Sb", "4b", 0.5, 0.5, 0.5]], "relaxed_in": "r²SCAN", "starting_structure": "a calculated one from the Materials Project"}, "values": {"largest_r_pm_per_V": 1.77, "largest_n3r_pm_per_V": 131, "largest_n3r_over_the_permittivity_along_the_field_pm_per_V": 4.41, "of_the_largest_r": {"light_polarised": "along [111]", "field": "along [111]", "electrons_part_pm_per_V": 0.58, "ions_part_pm_per_V": 1.19, "clamped_permittivity_along_the_field": 29.7, "vibrations_that_give_most": [{"frequency_cm-1": 162, "part_pm_per_V": 0.66, "kinetic_energy": "51% on Ta and 43% on Sb"}, {"frequency_cm-1": 233, "part_pm_per_V": 0.53, "kinetic_energy": "69% on Ru and 27% on Sb"}]}, "r_pm_per_V": {"r41": -1.53}, "electrons_parts_pm_per_V": {"r41": -0.5}, "ions_parts_pm_per_V": {"r41": -1.03}, "refractive_index": 4.199}, "ground_state": {"method": "r²SCAN", "program": "dft", "energy_above_hull_meV_per_atom": 0, "magnetic_order": "none"}, "notes_on_the_results": {"notes": ["The electrons' response keeps r²SCAN's own gap, which is about 0.9 eV on its k-mesh, though a mesh can miss the band edges. The cell is clamped, as above its acoustic resonances, so the part that a piezoelectric strain adds is left out.", "The product n³r is largest for about the same light and field as r.", "The ratio of n³r to the clamped permittivity along the field is largest for about the same light and field as r.", "The remaining notes are on the crystal's structure and ground state.", "Without spin–orbit coupling, a narrow gap in r²SCAN of a compound of Sb, Te, Hg or Tl can be too wide as well as too narrow."]}, "run_times": {"this_property": ["r²SCAN DFPT Raman tensors and χ⁽²⁾ with their ground state (3 atoms, 6×6×6 k-mesh, 8×8×8 k-mesh for the density and further k-points of its own for the field's response): 10 s on 16 vCPUs (AMD EPYC).", "r²SCAN DFPT Γ-point phonons, permittivity and Born charges with their ground state (3 atoms, 6×6×6 k-mesh, 6×6×6 k-mesh for the density and further k-points of its own for the field's response): 13 s on 4 vCPUs (AMD EPYC).", "Together these used 3.5 vCPU-minutes."]}}